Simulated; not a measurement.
{"formula": "La2MgGeO6", "space_group": "R-3", "property": "Seebeck coefficient against doping and temperature", "of": {"carriers": "holes"}, "method": {"name": "Boltzmann equation at a constant relaxation time, on r²SCAN's bands with spin–orbit coupling", "program": "The DFT code and BoltzTraP2 26.3.1"}, "notes": ["BoltzTraP2 interpolated the bands from 403 k-points that symmetry leaves distinct, and misses further points near the edges by about 1 meV.", "Each mass is that of one parabolic band with as many holes and the same conductivity or Seebeck coefficient.", "The values without an axis are for grains of all orientations side by side.", "While one sign of carrier conducts, the coefficient depends on how the relaxation time changes with energy, and not on its length. The second set of values has scattering in proportion to the density of states, which in doped crystals missed measurements by more, nearly always falling short, and sometimes had the wrong sign.", "Doping only moves the Fermi level in the static crystal's bands, which is crude at 10²¹ per cm³. Phonon drag and polarons are left out, and whether the crystal can be so doped or so heated isn't calculated.", "The remaining notes are on the crystal's structure and ground state.", "The gap in r²SCAN is typically 20 to 30% too narrow, by our tests."], "caution": "Some of these results are doubtful; see the notes after them.", "structure": {"cell": {"a": 5.521, "c": 13.334}, "sites": [["La", "6c", 0, 0, 0.2506], ["Mg", "3a", 0, 0, 0], ["Ge", "3b", 0, 0, 0.5], ["O", "18f", 0.0148, 0.4494, 0.2477]], "relaxed_in": "r²SCAN", "starting_structure": "a measured one from the Crystallography Open Database"}, "values": {"net_doping_per_cm3": [1e+18, 1e+19, 1e+20, 1e+21], "seebeck_coefficient_microvolt_per_K": {"300 K": [777, 578, 380, 186], "600 K": [830, 632, 434, 235], "900 K": [862, 663, 465, 266]}, "seebeck_coefficient_with_scattering_by_density_of_states_microvolt_per_K": {"300 K": [740, 542, 344, 158], "600 K": [811, 613, 414, 218], "900 K": [850, 651, 453, 256]}, "seebeck_coefficient_by_axis_microvolt_per_K": {"a": {"300 K": [774, 576, 378, 185], "600 K": [833, 634, 436, 238], "900 K": [864, 666, 467, 269]}, "c": {"300 K": [779, 581, 383, 187], "600 K": [828, 630, 431, 232], "900 K": [859, 661, 462, 264]}}, "conductivity_over_relaxation_time_1e18_per_ohm_m_s": {"300 K": [0.015, 0.15, 1.5, 14], "600 K": [0.012, 0.12, 1.2, 12], "900 K": [0.0099, 0.099, 0.98, 9.5]}, "conductivity_over_relaxation_time_by_axis_1e18_per_ohm_m_s": {"a": {"300 K": [0.011, 0.11, 1.1, 11], "600 K": [0.009, 0.09, 0.9, 8.7], "900 K": [0.0075, 0.075, 0.75, 7.2]}, "c": {"300 K": [0.022, 0.22, 2.2, 22], "600 K": [0.018, 0.18, 1.8, 17], "900 K": [0.015, 0.15, 1.5, 14]}}, "fermi_level_below_the_valence_band_top_eV": {"300 K": [-0.17, -0.11, -0.05, 0.02], "600 K": [-0.4, -0.28, -0.16, -0.03], "900 K": [-0.64, -0.46, -0.28, -0.1]}, "conductivity_mass_in_electron_masses": {"300 K": [1.9, 1.9, 1.9, 2.0], "600 K": [2.3, 2.3, 2.4, 2.4], "900 K": [2.9, 2.9, 2.9, 3.0]}, "seebeck_mass_in_electron_masses": {"300 K": [9.0, 9.0, 8.9, 8.5], "600 K": [6.8, 6.8, 6.8, 6.5], "900 K": [5.8, 5.8, 5.8, 5.6]}, "highest_power_factor_over_relaxation_time_1e10_W_per_m_K2_s": {"300 K": 50, "600 K": 64, "900 K": 68}, "doping_at_that_power_factor_per_cm3": {"300 K": 1e+21, "600 K": 1e+21, "900 K": 1e+21}, "seebeck_coefficient_at_that_power_factor_microvolt_per_K": {"300 K": 186, "600 K": 235, "900 K": 266}, "gap_of_these_bands_eV": 4.87}, "ground_state": {"method": "r²SCAN", "program": "dft", "energy_above_hull_meV_per_atom": 0, "magnetic_order": "none"}, "notes_on_the_results": {"notes": ["The bands have a gap of 4.87 eV, against a gap of 4.88 eV without spin–orbit coupling. r²SCAN puts empty f bands too low and filled ones too high, so these results would be unreliable if the narrow f bands of La lay near a band edge, which this calculation doesn't tell.", "Within 0.3 eV of their top, the valence bands have maxima at the zone-boundary point k = (0.5, 0, 0.5) (3 valleys), at the zone-boundary point k = (0, 0.5, 1) (3 valleys), at a point near k = (0.3, 0.1, 0.27) (6 valleys, 0.20 eV lower) and at Γ (one valley, 0.23 eV lower). Here k is in the reciprocal axes of the conventional cell. Valleys with a barrier of under 15 meV between them count as one.", "The highest power factor is sought among the dopings of 10¹⁷ to 10²¹ per cm³ that give the coefficient the carriers' own sign, and leave the Fermi level within 0.5 eV of the gap. At 300, 600 and 900 K it is still rising at one of those limits.", "The remaining notes are on the crystal's structure and ground state.", "The crystal's relaxation began in space group R3 with 10 atoms in the primitive cell, and ended within 0.03 Å of the higher symmetry of space group R-3."], "on_the_method": {"known_error": "In our only tests with gaps over 1 eV in r²SCAN, on three oxides and TiCoSb, whose gaps reach 2.2 eV, it fell short of all 14 measured coefficients, typically by a third."}}, "run_times": {"this_property": ["r²SCAN+SOC single point with band energies, 3 runs (10 atoms, 80 k-points): from 15 s (bands at 60 k-points) to 42 s (bands at 306 k-points) on 16 vCPUs (AMD EPYC), summing to 78 s.", "BoltzTraP2, band interpolation and Boltzmann transport (10 atoms, 19 bands, 403 irreducible k-points): 18 s on 4 vCPUs (Intel Xeon).", "BoltzTraP2, band interpolation and search for valleys (10 atoms, 19 bands, 403 irreducible k-points): 5 s on 4 vCPUs (Intel Xeon).", "Together these used 22 vCPU-minutes."]}}